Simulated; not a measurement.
{"formula": "Nb6NiAl2", "space_group": "P-62m", "property": "Bader charges", "method": {"name": "r²SCAN, with Bader's analysis of the density", "program": "our DFT code", "known_error": "In our tests on over 100 crystals, our DFT code's and VASP's mean charges of an element differed by 0.01 e in the median, and by about 0.3 e at most, in perchlorates, where our DFT code's match a calculation with all the electrons."}, "notes": ["Sites are numbered by element in the order of the structure's list, and are given only where an element's atoms differ by 0.05 e or more.", "A Bader charge is not an oxidation state: in a salt it's usually smaller, and in an alloy it also counts how the atoms share the space.", "Our own script averages the atoms' charges, and gives any maximum of the density on a bond between two like atoms of a non-metal or metalloid to those atoms.", "Electrons between the atoms, as in an electride, count as an atom's unless the density has a maximum there."], "values": {"mean_charges_e": {"Nb": 0.4, "Ni": -1.54, "Al": -0.42}, "charges_of_unlike_sites_e": {"Nb1": 0.32, "Nb2": 0.47}, "mean_basin_volumes_Å3": {"Nb": 17.5, "Ni": 16.0, "Al": 15.7}}, "structure": {"cell": {"a": 7.182, "c": 3.418}, "sites": [["Nb", "3f", 0.4056, 0, 0], ["Nb", "3g", 0.747, 0, 0.5], ["Ni", "1a", 0, 0, 0], ["Al", "2d", "1/3", "2/3", 0.5]], "relaxed_in": "r²SCAN", "starting_structure": "a calculated one from the Alexandria database"}, "ground_state": {"method": "r²SCAN", "program": "our DFT code", "energy_above_hull_meV_per_atom": 97, "magnetic_order": "none"}, "run_times": {"this_property": ["Our DFT code, r²SCAN single point with Bader charges (9 atoms, 735 k-points): 49 s on 4 vCPUs (Intel Xeon)."]}}